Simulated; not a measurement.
{"formula": "FrGdCdSe3", "space_group": "Cmcm", "property": "orbital make-up of the electronic states", "method": {"name": "r²SCAN+rVV10, with Löwdin's projections of the states", "program": "our DFT code", "known_error": "In our tests on 61 crystals, our DFT code and VASP agreed within 0.05 eV on a centre and 1 point on a share nine times in ten, but another choice of orbitals often changes a share by 10 to 60% of itself, and typically moves a centre by 0.1 eV, or by 0.3 for an early metal's d and 0.7 for a metal's p."}, "notes": ["Our DFT code projects the states on free atoms' orbitals, made orthogonal by Löwdin's method, and our own script averages over energy, so counts and shares are approximate.", "A shell's centre is the mean energy of the middle 80% of its filled states, over all its element's atoms, and its marks are the means around their 10% and 90% points. Its count includes its share of the bonds, so a formally empty shell has one too.", "In our tests against measurement (in arXiv:1505.05245 and arXiv:2007.11150), r²SCAN put the d states of Zn and Cd 1.6 to 3.2 eV too high.", "r²SCAN puts Gd's filled 4f states about 3 eV too high, and its empty ones too low.", "The shares of the highest filled and the lowest empty state are means over any states that are degenerate with them. Those within 0.3 eV can differ, since a flatter band nearby can outweigh that state.", "The rest of the states lies in shells that aren't named, such as most elements' outer s, or in no orbital, as between the atoms. At the lowest empty state it is so large that the named shells are a poor description. Most metals' empty p shells aren't projected on, so their neighbours' counts and shares take in part of that weight.", "The d shell of Gd is wide enough to take in part of the neighbours' states, so its weight in the filled states can be too high.", "These states are calculated without spin–orbit coupling, which would split Gd 4f and Se 4p.", "The remaining notes are on the crystal's structure and ground state.", "Nearly all the compounds of Fr from which the hull is built are copies of like elements' compounds, so a missing competing phase is likelier than usual.", "The gap in r²SCAN+rVV10 is typically 20 to 30% too narrow, by our tests.", "With spin–orbit coupling a gap in r²SCAN+rVV10 is usually too narrow, so it needn't be nearer the real one than the gap without.", "r²SCAN+rVV10 can choose the wrong magnetic order, or give one to a crystal that really has none."], "caution": "The crystal's structure or ground state is in some doubt; see the notes after the results.", "structure": {"cell": {"a": 4.287, "b": 16.117, "c": 11.174}, "sites": [["Fr", "4c", 0, 0.2577, 0.25], ["Gd", "4a", 0, 0, 0], ["Cd", "4c", 0, 0.5425, 0.25], ["Se", "4c", 0, 0.9426, 0.25], ["Se", "8f", 0, 0.3807, 0.5456]], "relaxed_in": "r²SCAN+rVV10", "starting_structure": "a guess, made by putting other elements into another crystal's structure, with its cell estimated from like compounds, by learned potentials and a fit to DFT's volumes"}, "values": {"filled_shells": {"Gd 5d": {"electrons_per_atom": 1.8, "centre_eV": null, "lower_mark_eV": null, "upper_mark_eV": -1.0}, "Gd 4f": {"electrons_per_atom": 7.1, "centre_eV": -4.45, "lower_mark_eV": -4.5, "upper_mark_eV": -4.4}, "Cd 4d": {"electrons_per_atom": 10.0, "centre_eV": -7.99, "lower_mark_eV": -8.1, "upper_mark_eV": -7.8}, "Se 4p": {"electrons_per_atom": 4.9, "centre_eV": -1.54, "lower_mark_eV": -3.4, "upper_mark_eV": -0.5}}, "shares_within_0.3_eV_of_the_valence_band_top_percent": {"Se 4p": 92, "Gd 4f": 2, "Gd 5d": 1, "Cd 4d": 1, "the rest": 3}, "shares_within_0.3_eV_of_the_conduction_band_bottom_percent": {"Gd 4f": 94, "Gd 5d": 3, "Se 4p": 1, "the rest": 2}, "shares_of_the_highest_filled_state_percent": {"Se 4p": 93, "Gd 4f": 4, "Cd 4d": 2, "the rest": 2}, "shares_of_the_lowest_empty_state_percent": {"Se 4p": 13, "Gd 5d": 7, "the rest": 80}}, "ground_state": {"method": "r²SCAN+rVV10", "program": "our DFT code", "energy_above_hull_meV_per_atom": 0, "magnetic_order": "antiferromagnetic"}, "notes_on_the_results": {"notes": ["Part of Gd 5d lies far down, among the s bands, which pull its lower mark down to −11.1 eV, and can pull its centre too, which comes out at −2.84 eV, so neither is given as a value.", "Energies are from the valence-band top, and states are counted down to −12 eV, or −17 for Gd 5d, Cd 4d and Se 4p. A shell may have gaps between its marks, so its centre is a mean and needn't be a level. Weight in a distant band can pull a mark far out, and the centre too.", "The remaining notes are on the crystal's structure and ground state.", "The ground state's band edges weren't searched for again with spin–orbit coupling, so its gap with that may be too wide."]}, "run_times": {"this_property": ["Our DFT code, r²SCAN+rVV10 single point with density of states (24 atoms, 3×3×3 k-mesh, 245-point k-mesh for the density of states, spin-polarised): 5.1 min on 16 vCPUs (Intel Xeon)."]}}